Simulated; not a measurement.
{"formula": "CaPb3Br8", "space_group": "R-3m", "property": "Bader charges", "method": {"name": "r²SCAN+rVV10, with Bader's analysis of the density", "program": "our DFT code", "known_error": "In our tests on over 100 crystals, our DFT code's and VASP's mean charges of an element differed by 0.01 e in the median, and by about 0.3 e at most, in perchlorates, where our DFT code's match a calculation with all the electrons."}, "notes": ["Sites are numbered by element in the order of the structure's list, and are given only where an element's atoms differ by 0.05 e or more.", "A Bader charge is not an oxidation state: in a salt it's usually smaller, and in an alloy it also counts how the atoms share the space.", "Our own script averages the atoms' charges, and gives any maximum of the density on a bond between two like atoms of a non-metal or metalloid to those atoms.", "The values leave out spin–orbit coupling.", "The remaining notes are on the crystal's structure and ground state.", "Without spin–orbit coupling, the gap in r²SCAN+rVV10 of a halide of Tl or Pb is typically about 10% too narrow.", "With spin–orbit coupling a gap in r²SCAN+rVV10 is usually too narrow, so it needn't be nearer the real one than the gap without."], "values": {"mean_charges_e": {"Ca": 1.58, "Pb": 1.18, "Br": -0.64}, "charges_of_unlike_sites_e": {"Br1": -0.59, "Br2": -0.59, "Br3": -0.59, "Br4": -0.79}, "mean_basin_volumes_Å3": {"Ca": 14.1, "Pb": 25.2, "Br": 39.8}}, "structure": {"cell": {"a": 4.352, "c": 75.454}, "sites": [["Ca", "3a", 0, 0, 0], ["Pb", "3b", 0, 0, 0.5], ["Pb", "6c", 0, 0, 0.4156], ["Br", "6c", 0, 0, 0.0597], ["Br", "6c", 0, 0, 0.1441], ["Br", "6c", 0, 0, 0.2285], ["Br", "6c", 0, 0, 0.3136]], "relaxed_in": "r²SCAN+rVV10", "starting_structure": "a calculated one, made by putting other elements into a structure from the Materials Project or the Crystallography Open Database and relaxing it with the learned potential PET-OMat"}, "ground_state": {"method": "r²SCAN+rVV10", "program": "our DFT code", "energy_above_hull_meV_per_atom": 34, "magnetic_order": "none"}, "run_times": {"this_property": ["Our DFT code, r²SCAN+rVV10 single point with Bader charges (12 atoms, 121 k-points): 42 s on 4 vCPUs (Intel Xeon)."]}}